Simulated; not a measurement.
{"material": "amorphous La₀.₆Ga₀.₄O₁.₅ on GaN", "family": "amorphous insulators on GaN and silicon carbide", "design": {"channel": "GaN", "host": "La", "guest": "Ga", "share": 0.4, "nitrogen": 0}, "what": "one periodic stack of amorphous La₀.₆Ga₀.₄O₁.₅ and GaN(0001), with two interfaces", "formula": "Ga137La25H18N120O72", "method": "Quenched from the melt with the learned potential PET-MAD, and partly relaxed in r²SCAN with the channel's inner planes held. The barriers use this stack's line-up, HSE06 edges for the channel, and dielectric-dependent PBE0 edges for the vibrating glass. The channel is two mirrored halves, whose backs are capped with hydrogen and face each other across a gap.", "check_against_measurements": {"summary": "Barriers for holes were compared with 18 photoemission values from three groups, mostly of simple oxides on GaN. A change of insulator within one group's values was 0.63 eV off, against 1.03 eV for predicting no change, but among the metal oxides alone it was hardly better than predicting no change. Barriers for electrons failed the same check (1.6 eV off, no better than no change), and oxynitrides, the interface's own dipole and the other properties are unchecked.", "properties": {"barrier for holes": {"bar": "missed, with an error in a change of 0.63 eV, where 0.5 was allowed and predicting no change gives 1.03", "least_change_taken_as_resolved": "0.65 eV"}}, "failed": {"barrier for electrons": "an error in a change of 1.63 eV, against a bar of 0.50 and 1.60 for predicting no change"}}, "known_limit": "Against 12 measured cases on GaN and SiC, ten of this method's conduction edges were within about 0.8 eV, as often high as low. MgO's was about 3 eV too low, and that of an oxide of Al and Ti 1.5 eV too high. So a change in the barrier for electrons between insulators was no better than predicting none.", "caveats": ["By our own rule, a cell is partly crystallised if its cations' strongest Bragg peak is over half a perfect crystal's. Glassy ones have 0.15 to 0.4 of it, and some lie between.", "The hybrid's gaps of these glasses can miss those of real films by about 2 eV either way. Silica's is 9.9 eV against a measured 8.9 (Afanas'ev and Stesmans, 2000), and MgO's barriers on GaN are 2.3 eV for holes and 0.1 for electrons, against a measured 1.2 and 2.8 (Supardan and colleagues, 2019)."], "against_photoemission": "This very pair wasn't compared. In the check's La₂O₃ on GaN, the barrier for holes is 0.97 eV below one group's measured value. This design may miss by another amount.", "quench_ps": 13.8, "partly_crystallised": false, "strongest_bragg_peak_of_the_cations": 0.23, "barriers_ev": {"electrons": 1.223, "holes": 0.983}, "r2scan_gap_at_one_k_point_ev": 2.21, "largest_force_left_ev_angstrom": 0.289, "structure_from_learned_potential": {"lattice_angstrom": [[9.567, 5.524, 0.0], [-9.567, 5.524, 0.0], [0.0, 0.0, 47.063]], "sites_fractional": [["Ga", 0.9973, 0.4989, 0.5967], ["Ga", 0.1674, 0.8289, 0.5956], ["Ga", 0.9956, 0.9979, 0.597], ["Ga", 0.164, 0.3316, 0.5978], ["Ga", 0.3323, 0.6619, 0.5965], ["Ga", 0.3231, 0.1603, 0.5942], ["Ga", 0.4984, 0.496, 0.5987], ["Ga", 0.6607, 0.835, 0.5945], ["Ga", 0.4937, 0.0011, 0.5964], ["Ga", 0.6649, 0.3306, 0.5858], ["Ga", 0.8299, 0.6681, 0.5941], ["Ga", 0.8328, 0.166, 0.5964], ["N", 0.1646, 0.661, 0.5824], ["N", 0.3293, 0.9967, 0.5814], ["N", 0.1587, 0.1638, 0.5821], ["N", 0.3338, 0.4962, 0.5833], ["N", 0.4937, 0.8335, 0.5827], ["N", 0.4963, 0.3299, 0.582], ["N", 0.6609, 0.6657, 0.5827], ["N", 0.8309, 0.999, 0.5822], ["N", 0.6654, 0.1636, 0.5813], ["N", 0.8321, 0.5007, 0.5822], ["N", 0.0007, 0.8327, 0.5827], ["N", 0.9963, 0.334, 0.583], ["Ga", 0.1671, 0.6661, 0.541], ["Ga", 0.333, 0.9993, 0.5405], ["Ga", 0.1646, 0.1664, 0.541], ["Ga", 0.3331, 0.4992, 0.5417], ["Ga", 0.4986, 0.833, 0.541], ["Ga", 0.4968, 0.3334, 0.5398], ["Ga", 0.6649, 0.6662, 0.541], ["Ga", 0.8338, 0.9999, 0.5409], ["Ga", 0.6667, 0.1633, 0.5396], ["Ga", 0.8364, 0.5026, 0.5396], ["Ga", 0.0013, 0.8347, 0.541], ["Ga", 0.0, 0.3335, 0.5415], ["N", 0.0, 0.5, 0.5274], ["N", 0.1667, 0.8333, 0.5274], ["N", 0.0, 0.0, 0.5274], ["N", 0.1667, 0.3333, 0.5274], ["N", 0.3333, 0.6667, 0.5274], ["N", 0.3333, 0.1667, 0.5274], ["N", 0.5, 0.5, 0.5274], ["N", 0.6667, 0.8333, 0.5274], ["N", 0.5, 0.0, 0.5274], ["N", 0.6667, 0.3333, 0.5274], ["N", 0.8333, 0.6667, 0.5274], ["N", 0.8333, 0.1667, 0.5274], ["Ga", 0.0, 0.5, 0.4858], ["Ga", 0.1667, 0.8333, 0.4858], ["Ga", 0.0, 0.0, 0.4858], ["Ga", 0.1667, 0.3333, 0.4858], ["Ga", 0.3333, 0.6667, 0.4858], ["Ga", 0.3333, 0.1667, 0.4858], ["Ga", 0.5, 0.5, 0.4858], ["Ga", 0.6667, 0.8333, 0.4858], ["Ga", 0.5, 0.0, 0.4858], ["Ga", 0.6667, 0.3333, 0.4858], ["Ga", 0.8333, 0.6667, 0.4858], ["Ga", 0.8333, 0.1667, 0.4858], ["N", 0.1667, 0.6667, 0.4722], ["N", 0.3333, 1.0, 0.4722], ["N", 0.1667, 0.1667, 0.4722], ["N", 0.3333, 0.5, 0.4722], ["N", 0.5, 0.8333, 0.4722], ["N", 0.5, 0.3333, 0.4722], ["N", 0.6667, 0.6667, 0.4722], ["N", 0.8333, 1.0, 0.4722], ["N", 0.6667, 0.1667, 0.4722], ["N", 0.8333, 0.5, 0.4722], ["N", 0.0, 0.8333, 0.4722], ["N", 1.0, 0.3333, 0.4722], ["Ga", 0.1667, 0.6667, 0.4306], ["Ga", 0.3333, 1.0, 0.4306], ["Ga", 0.1667, 0.1667, 0.4306], ["Ga", 0.3333, 0.5, 0.4306], ["Ga", 0.5, 0.8333, 0.4306], ["Ga", 0.5, 0.3333, 0.4306], ["Ga", 0.6667, 0.6667, 0.4306], ["Ga", 0.8333, 1.0, 0.4306], ["Ga", 0.6667, 0.1667, 0.4306], ["Ga", 0.8333, 0.5, 0.4306], ["Ga", 0.0, 0.8333, 0.4306], ["Ga", 1.0, 0.3333, 0.4306], ["N", 0.0, 0.5, 0.417], ["N", 0.1667, 0.8333, 0.417], ["N", 0.0, 0.0, 0.417], ["N", 0.1667, 0.3333, 0.417], ["N", 0.3333, 0.6667, 0.417], ["N", 0.3333, 0.1667, 0.417], ["N", 0.5, 0.5, 0.417], ["N", 0.6667, 0.8333, 0.417], ["N", 0.5, 0.0, 0.417], ["N", 0.6667, 0.3333, 0.417], ["N", 0.8333, 0.6667, 0.417], ["N", 0.8333, 0.1667, 0.417], ["Ga", 0.0, 0.5, 0.3754], ["Ga", 0.1667, 0.8333, 0.3754], ["Ga", 0.0, 0.0, 0.3754], ["Ga", 0.1667, 0.3333, 0.3754], ["Ga", 0.3333, 0.6667, 0.3754], ["Ga", 0.3333, 0.1667, 0.3754], ["Ga", 0.5, 0.5, 0.3754], ["Ga", 0.6667, 0.8333, 0.3754], ["Ga", 0.5, 0.0, 0.3754], ["Ga", 0.6667, 0.3333, 0.3754], ["Ga", 0.8333, 0.6667, 0.3754], ["Ga", 0.8333, 0.1667, 0.3754], ["N", 0.1667, 0.6667, 0.3618], ["N", 0.3333, 1.0, 0.3618], ["N", 0.1667, 0.1667, 0.3618], ["N", 0.3333, 0.5, 0.3618], ["N", 0.5, 0.8333, 0.3618], ["N", 0.5, 0.3333, 0.3618], ["N", 0.6667, 0.6667, 0.3618], ["N", 0.8333, 1.0, 0.3618], ["N", 0.6667, 0.1667, 0.3618], ["N", 0.8333, 0.5, 0.3618], ["N", 0.0, 0.8333, 0.3618], ["N", 1.0, 0.3333, 0.3618], ["H", 0.3333, 1.0, 0.3402], ["H", 0.1667, 0.1667, 0.3402], ["H", 0.3333, 0.5, 0.3402], ["H", 0.5, 0.8333, 0.3402], ["H", 0.6667, 0.6667, 0.3402], ["H", 0.6667, 0.1667, 0.3402], ["H", 0.8333, 0.5, 0.3402], ["H", 0.0, 0.8333, 0.3402], ["H", 1.0, 0.3333, 0.3402], ["Ga", 0.9955, 0.493, 0.999], ["Ga", 0.1779, 0.8437, 0.999], ["Ga", 0.0037, 0.9994, 0.9995], ["Ga", 0.1709, 0.3327, 0.9988], ["Ga", 0.3335, 0.665, 0.0], ["Ga", 0.3376, 0.171, 0.0024], ["Ga", 0.5117, 0.4981, 0.9989], ["Ga", 0.674, 0.83, 0.9977], ["Ga", 0.504, 0.9986, 0.0082], ["Ga", 0.6568, 0.3157, 0.0012], ["Ga", 0.8438, 0.6706, 0.999], ["Ga", 0.8362, 0.1622, 0.0001], ["N", 0.1648, 0.6662, 0.0123], ["N", 0.3405, 0.0049, 0.0154], ["N", 0.1671, 0.1667, 0.014], ["N", 0.3395, 0.4991, 0.0122], ["N", 0.5047, 0.8302, 0.0128], ["N", 0.5028, 0.3332, 0.0154], ["N", 0.6747, 0.6678, 0.013], ["N", 0.836, 0.996, 0.0133], ["N", 0.6726, 0.1616, 0.0159], ["N", 0.8278, 0.4928, 0.0122], ["N", 0.0085, 0.8362, 0.0134], ["N", 0.0034, 0.3311, 0.0128], ["Ga", 0.1658, 0.6665, 0.0544], ["Ga", 0.3322, 0.0003, 0.0567], ["Ga", 0.1658, 0.1667, 0.0553], ["Ga", 0.3342, 0.4989, 0.0544], ["Ga", 0.5011, 0.8308, 0.0557], ["Ga", 0.5006, 0.3342, 0.056], ["Ga", 0.6679, 0.6668, 0.0546], ["Ga", 0.8336, 0.9991, 0.0548], ["Ga", 0.6692, 0.1681, 0.0569], ["Ga", 0.8327, 0.4996, 0.0544], ["Ga", 0.0009, 0.8338, 0.0549], ["Ga", 0.001, 0.3334, 0.0547], ["N", 0.0, 0.5, 0.0688], ["N", 0.1667, 0.8333, 0.0688], ["N", 0.0, 0.0, 0.0688], ["N", 0.1667, 0.3333, 0.0688], ["N", 0.3333, 0.6667, 0.0688], ["N", 0.3333, 0.1667, 0.0688], ["N", 0.5, 0.5, 0.0688], ["N", 0.6667, 0.8333, 0.0688], ["N", 0.5, 0.0, 0.0688], ["N", 0.6667, 0.3333, 0.0688], ["N", 0.8333, 0.6667, 0.0688], ["N", 0.8333, 0.1667, 0.0688], ["Ga", 0.0, 0.5, 0.1104], ["Ga", 0.1667, 0.8333, 0.1104], ["Ga", 0.0, 0.0, 0.1104], ["Ga", 0.1667, 0.3333, 0.1104], ["Ga", 0.3333, 0.6667, 0.1104], ["Ga", 0.3333, 0.1667, 0.1104], ["Ga", 0.5, 0.5, 0.1104], ["Ga", 0.6667, 0.8333, 0.1104], ["Ga", 0.5, 0.0, 0.1104], ["Ga", 0.6667, 0.3333, 0.1104], ["Ga", 0.8333, 0.6667, 0.1104], ["Ga", 0.8333, 0.1667, 0.1104], ["N", 0.1667, 0.6667, 0.124], ["N", 0.3333, 1.0, 0.124], ["N", 0.1667, 0.1667, 0.124], ["N", 0.3333, 0.5, 0.124], ["N", 0.5, 0.8333, 0.124], ["N", 0.5, 0.3333, 0.124], ["N", 0.6667, 0.6667, 0.124], ["N", 0.8333, 1.0, 0.124], ["N", 0.6667, 0.1667, 0.124], ["N", 0.8333, 0.5, 0.124], ["N", 0.0, 0.8333, 0.124], ["N", 1.0, 0.3333, 0.124], ["Ga", 0.1667, 0.6667, 0.1656], ["Ga", 0.3333, 1.0, 0.1656], ["Ga", 0.1667, 0.1667, 0.1656], ["Ga", 0.3333, 0.5, 0.1656], ["Ga", 0.5, 0.8333, 0.1656], ["Ga", 0.5, 0.3333, 0.1656], ["Ga", 0.6667, 0.6667, 0.1656], ["Ga", 0.8333, 1.0, 0.1656], ["Ga", 0.6667, 0.1667, 0.1656], ["Ga", 0.8333, 0.5, 0.1656], ["Ga", 0.0, 0.8333, 0.1656], ["Ga", 1.0, 0.3333, 0.1656], ["N", 0.0, 0.5, 0.1792], ["N", 0.1667, 0.8333, 0.1792], ["N", 0.0, 0.0, 0.1792], ["N", 0.1667, 0.3333, 0.1792], ["N", 0.3333, 0.6667, 0.1792], ["N", 0.3333, 0.1667, 0.1792], ["N", 0.5, 0.5, 0.1792], ["N", 0.6667, 0.8333, 0.1792], ["N", 0.5, 0.0, 0.1792], ["N", 0.6667, 0.3333, 0.1792], ["N", 0.8333, 0.6667, 0.1792], ["N", 0.8333, 0.1667, 0.1792], ["Ga", 0.0, 0.5, 0.2207], ["Ga", 0.1667, 0.8333, 0.2207], ["Ga", 0.0, 0.0, 0.2207], ["Ga", 0.1667, 0.3333, 0.2207], ["Ga", 0.3333, 0.6667, 0.2207], ["Ga", 0.3333, 0.1667, 0.2207], ["Ga", 0.5, 0.5, 0.2207], ["Ga", 0.6667, 0.8333, 0.2207], ["Ga", 0.5, 0.0, 0.2207], ["Ga", 0.6667, 0.3333, 0.2207], ["Ga", 0.8333, 0.6667, 0.2207], ["Ga", 0.8333, 0.1667, 0.2207], ["N", 0.1667, 0.6667, 0.2343], ["N", 0.3333, 1.0, 0.2343], ["N", 0.1667, 0.1667, 0.2343], ["N", 0.3333, 0.5, 0.2343], ["N", 0.5, 0.8333, 0.2343], ["N", 0.5, 0.3333, 0.2343], ["N", 0.6667, 0.6667, 0.2343], ["N", 0.8333, 1.0, 0.2343], ["N", 0.6667, 0.1667, 0.2343], ["N", 0.8333, 0.5, 0.2343], ["N", 0.0, 0.8333, 0.2343], ["N", 1.0, 0.3333, 0.2343], ["H", 0.3333, 1.0, 0.256], ["H", 0.1667, 0.1667, 0.256], ["H", 0.3333, 0.5, 0.256], ["H", 0.5, 0.8333, 0.256], ["H", 0.6667, 0.6667, 0.256], ["H", 0.6667, 0.1667, 0.256], ["H", 0.8333, 0.5, 0.256], ["H", 0.0, 0.8333, 0.256], ["H", 1.0, 0.3333, 0.256], ["O", 0.1813, 0.8211, 0.7817], ["La", 0.9788, 0.3027, 0.9259], ["La", 0.4878, 0.9419, 0.7239], ["O", 0.5988, 0.9655, 0.8606], ["La", 0.1448, 0.6813, 0.9376], ["O", 0.3624, 0.3098, 0.8109], ["O", 0.0743, 0.071, 0.8356], ["Ga", 0.9996, 0.877, 0.8394], ["O", 0.7259, 0.758, 0.6835], ["O", 0.6526, 0.0257, 0.6887], ["La", 0.3938, 0.5447, 0.9346], ["O", 0.3258, 0.5857, 0.8035], ["O", 0.8169, 0.3533, 0.7815], ["O", 0.1645, 0.6302, 0.6899], ["La", 0.5446, 0.2568, 0.7847], ["O", 0.6754, 0.5111, 0.7739], ["O", 0.8185, 0.6703, 0.6333], ["O", 0.97, 0.9729, 0.6367], ["O", 0.2356, 0.8878, 0.9617], ["Ga", 0.65, 0.0086, 0.6509], ["Ga", 0.1758, 0.6567, 0.65], ["O", 0.7522, 0.4292, 0.6767], ["O", 0.5026, 0.0851, 0.8179], ["O", 0.7852, 0.2547, 0.8438], ["La", 0.1253, 0.1651, 0.7903], ["O", 0.494, 0.4631, 0.7118], ["Ga", 0.41, 0.489, 0.8194], ["O", 0.69, 0.8304, 0.9582], ["O", 0.1814, 0.5214, 0.909], ["La", 0.1797, 0.9844, 0.665], ["O", 0.8279, 0.3696, 0.9068], ["La", 0.6234, 0.6541, 0.8692], ["O", 0.5838, 0.6577, 0.8138], ["O", 0.0643, 0.0652, 0.6959], ["La", 0.9972, 0.2134, 0.6699], ["O", 0.9735, 0.4735, 0.9599], ["Ga", 0.1908, 0.7988, 0.8745], ["O", 0.7246, 0.5911, 0.9027], ["O", 0.3191, 0.1346, 0.7632], ["La", 0.8942, 0.8344, 0.9238], ["O", 0.1873, 0.8163, 0.6344], ["O", 0.4925, 0.1785, 0.8767], ["O", 0.0269, 0.5713, 0.8333], ["La", 0.2895, 0.2475, 0.7193], ["O", 0.5067, 0.7183, 0.8996], ["Ga", 0.8713, 0.2718, 0.8082], ["O", 0.9941, 0.5298, 0.6367], ["La", 0.5, 0.599, 0.7478], ["O", 0.3192, 0.875, 0.9038], ["La", 0.9736, 0.6049, 0.7854], ["La", 0.1755, 0.4948, 0.8588], ["Ga", 0.1383, 0.4757, 0.7141], ["O", 0.2267, 0.401, 0.6946], ["O", 0.4973, 0.8771, 0.7723], ["O", 0.2525, 0.3734, 0.7585], ["La", 0.8466, 0.4952, 0.8681], ["O", 0.0675, 0.3552, 0.8058], ["O", 0.1753, 0.3226, 0.9579], ["Ga", 0.179, 0.1604, 0.9467], ["O", 0.8951, 0.7577, 0.8093], ["O", 0.1397, 0.3196, 0.6353], ["La", 0.349, 0.8454, 0.8126], ["O", 0.5419, 0.4984, 0.9605], ["O", 0.5155, 0.0387, 0.6347], ["O", 0.673, 0.4921, 0.8391], ["O", 0.2265, 0.1419, 0.9098], ["O", 0.592, 0.1775, 0.7416], ["Ga", 0.7179, 0.9898, 0.9401], ["Ga", 0.1867, 0.4724, 0.7783], ["O", 0.2228, 0.89, 0.7209], ["La", 0.5311, 0.2759, 0.6548], ["O", 0.3252, 0.65, 0.6361], ["O", 0.446, 0.7074, 0.7147], ["O", 0.3293, 0.6653, 0.9613], ["La", 0.4591, 0.5928, 0.6734], ["O", 0.0406, 0.9775, 0.7577], ["Ga", 0.8804, 0.5841, 0.6587], ["O", 0.9917, 0.7422, 0.6808], ["Ga", 0.593, 0.1304, 0.8529], ["O", 0.3788, 0.4615, 0.8584], ["Ga", 0.7147, 0.601, 0.8077], ["O", 0.3125, 0.7453, 0.8583], ["O", 0.3351, 0.1838, 0.9639], ["Ga", 0.084, 0.7115, 0.7115], ["O", 0.8131, 0.1535, 0.6351], ["La", 0.8867, 0.8418, 0.7203], ["O", 0.8842, 0.6866, 0.96], ["O", 0.1347, 0.55, 0.7499], ["Ga", 0.4789, 0.8654, 0.8917], ["Ga", 0.1928, 0.9503, 0.7564], ["O", 0.6574, 0.8475, 0.6346], ["O", 0.8197, 0.1488, 0.9615], ["La", 0.8722, 0.0757, 0.8626], ["La", 0.4249, 0.0851, 0.9324], ["O", 0.0269, 0.7085, 0.8945], ["O", 0.6103, 0.2495, 0.9642], ["O", 0.0514, 0.272, 0.8767], ["O", 0.5722, 0.9897, 0.9226], ["La", 0.2963, 0.1968, 0.8636], ["O", 0.8485, 0.0221, 0.9113], ["O", 0.509, 0.4716, 0.6368], ["O", 0.3862, 0.1553, 0.6885], ["O", 0.8591, 0.0984, 0.8049], ["La", 0.7788, 0.3686, 0.7244], ["La", 0.7391, 0.4592, 0.9417], ["O", 0.7138, 0.8079, 0.751], ["O", 0.9347, 0.6369, 0.7354], ["O", 0.8622, 0.8449, 0.8657], ["O", 0.0187, 0.0087, 0.9598], ["La", 0.6867, 0.8912, 0.7912], ["Ga", 0.8038, 0.8202, 0.6494], ["O", 0.1787, 0.9084, 0.8467], ["O", 0.3159, 0.1487, 0.6322], ["O", 0.9546, 0.3409, 0.7077]]}, "structure_after_r2scan": {"lattice_angstrom": [[9.567, 5.524, 0.0], [-9.567, 5.524, 0.0], [0.0, 0.0, 47.063]], "sites_fractional": [["Ga", 0.9983, 0.5005, 0.5976], ["Ga", 0.1679, 0.8312, 0.5963], ["Ga", 0.995, 0.9981, 0.5973], ["Ga", 0.1632, 0.331, 0.599], ["Ga", 0.3313, 0.6629, 0.5976], ["Ga", 0.3241, 0.1611, 0.5944], ["Ga", 0.4979, 0.4976, 0.5991], ["Ga", 0.6606, 0.8357, 0.5948], ["Ga", 0.4943, 0.0015, 0.5976], ["Ga", 0.6651, 0.3309, 0.5863], ["Ga", 0.83, 0.6682, 0.5942], ["Ga", 0.8344, 0.1678, 0.5961], ["N", 0.1646, 0.6628, 0.5829], ["N", 0.3309, 0.9974, 0.5817], ["N", 0.1588, 0.1641, 0.5824], ["N", 0.3326, 0.4972, 0.5838], ["N", 0.4933, 0.8339, 0.5831], ["N", 0.4969, 0.3317, 0.5822], ["N", 0.6612, 0.6668, 0.5827], ["N", 0.831, 0.9997, 0.5821], ["N", 0.6649, 0.1636, 0.5815], ["N", 0.8328, 0.5011, 0.5824], ["N", 0.0007, 0.8331, 0.5827], ["N", 0.9978, 0.3363, 0.5831], ["Ga", 0.1671, 0.6663, 0.5415], ["Ga", 0.3333, 0.9992, 0.5409], ["Ga", 0.1644, 0.1665, 0.5414], ["Ga", 0.3328, 0.4994, 0.5422], ["Ga", 0.4983, 0.833, 0.5415], ["Ga", 0.4969, 0.3337, 0.5402], ["Ga", 0.6649, 0.6664, 0.5413], ["Ga", 0.8338, 1.0, 0.5411], ["Ga", 0.6665, 0.1632, 0.54], ["Ga", 0.8365, 0.5026, 0.54], ["Ga", 0.0015, 0.8349, 0.5413], ["Ga", 0.0006, 0.3341, 0.5418], ["N", 0.0, 0.5, 0.5274], ["N", 0.1667, 0.8333, 0.5274], ["N", 0.0, 0.0, 0.5274], ["N", 0.1667, 0.3333, 0.5274], ["N", 0.3333, 0.6667, 0.5274], ["N", 0.3333, 0.1667, 0.5274], ["N", 0.5, 0.5, 0.5274], ["N", 0.6667, 0.8333, 0.5274], ["N", 0.5, 0.0, 0.5274], ["N", 0.6667, 0.3333, 0.5274], ["N", 0.8333, 0.6667, 0.5274], ["N", 0.8333, 0.1667, 0.5274], ["Ga", 0.0, 0.5, 0.4858], ["Ga", 0.1667, 0.8333, 0.4858], ["Ga", 0.0, 0.0, 0.4858], ["Ga", 0.1667, 0.3333, 0.4858], ["Ga", 0.3333, 0.6667, 0.4858], ["Ga", 0.3333, 0.1667, 0.4858], ["Ga", 0.5, 0.5, 0.4858], ["Ga", 0.6667, 0.8333, 0.4858], ["Ga", 0.5, 0.0, 0.4858], ["Ga", 0.6667, 0.3333, 0.4858], ["Ga", 0.8333, 0.6667, 0.4858], ["Ga", 0.8333, 0.1667, 0.4858], ["N", 0.1667, 0.6667, 0.4722], ["N", 0.3333, 1.0, 0.4722], ["N", 0.1667, 0.1667, 0.4722], ["N", 0.3333, 0.5, 0.4722], ["N", 0.5, 0.8333, 0.4722], ["N", 0.5, 0.3333, 0.4722], ["N", 0.6667, 0.6667, 0.4722], ["N", 0.8333, 1.0, 0.4722], ["N", 0.6667, 0.1667, 0.4722], ["N", 0.8333, 0.5, 0.4722], ["N", 0.0, 0.8333, 0.4722], ["N", 1.0, 0.3333, 0.4722], ["Ga", 0.1667, 0.6667, 0.4306], ["Ga", 0.3333, 1.0, 0.4306], ["Ga", 0.1667, 0.1667, 0.4306], ["Ga", 0.3333, 0.5, 0.4306], ["Ga", 0.5, 0.8333, 0.4306], ["Ga", 0.5, 0.3333, 0.4306], ["Ga", 0.6667, 0.6667, 0.4306], ["Ga", 0.8333, 1.0, 0.4306], ["Ga", 0.6667, 0.1667, 0.4306], ["Ga", 0.8333, 0.5, 0.4306], ["Ga", 0.0, 0.8333, 0.4306], ["Ga", 1.0, 0.3333, 0.4306], ["N", 0.0, 0.5, 0.417], ["N", 0.1667, 0.8333, 0.417], ["N", 0.0, 0.0, 0.417], ["N", 0.1667, 0.3333, 0.417], ["N", 0.3333, 0.6667, 0.417], ["N", 0.3333, 0.1667, 0.417], ["N", 0.5, 0.5, 0.417], ["N", 0.6667, 0.8333, 0.417], ["N", 0.5, 0.0, 0.417], ["N", 0.6667, 0.3333, 0.417], ["N", 0.8333, 0.6667, 0.417], ["N", 0.8333, 0.1667, 0.417], ["Ga", 0.0, 0.5, 0.3754], ["Ga", 0.1667, 0.8333, 0.3754], ["Ga", 0.0, 0.0, 0.3754], ["Ga", 0.1667, 0.3333, 0.3754], ["Ga", 0.3333, 0.6667, 0.3754], ["Ga", 0.3333, 0.1667, 0.3754], ["Ga", 0.5, 0.5, 0.3754], ["Ga", 0.6667, 0.8333, 0.3754], ["Ga", 0.5, 0.0, 0.3754], ["Ga", 0.6667, 0.3333, 0.3754], ["Ga", 0.8333, 0.6667, 0.3754], ["Ga", 0.8333, 0.1667, 0.3754], ["N", 0.1667, 0.6667, 0.3618], ["N", 0.3333, 1.0, 0.3618], ["N", 0.1667, 0.1667, 0.3618], ["N", 0.3333, 0.5, 0.3618], ["N", 0.5, 0.8333, 0.3618], ["N", 0.5, 0.3333, 0.3618], ["N", 0.6667, 0.6667, 0.3618], ["N", 0.8333, 1.0, 0.3618], ["N", 0.6667, 0.1667, 0.3618], ["N", 0.8333, 0.5, 0.3618], ["N", 0.0, 0.8333, 0.3618], ["N", 1.0, 0.3333, 0.3618], ["H", 0.3333, 1.0, 0.3402], ["H", 0.1667, 0.1667, 0.3402], ["H", 0.3333, 0.5, 0.3402], ["H", 0.5, 0.8333, 0.3402], ["H", 0.6667, 0.6667, 0.3402], ["H", 0.6667, 0.1667, 0.3402], ["H", 0.8333, 0.5, 0.3402], ["H", 0.0, 0.8333, 0.3402], ["H", 1.0, 0.3333, 0.3402], ["Ga", 0.9953, 0.496, 0.999], ["Ga", 0.1783, 0.8457, 0.9993], ["Ga", 0.0042, 0.002, 0.9989], ["Ga", 0.1699, 0.3349, 0.9986], ["Ga", 0.3322, 0.6668, 0.9998], ["Ga", 0.3368, 0.1733, 0.0019], ["Ga", 0.5088, 0.5003, 0.9988], ["Ga", 0.6735, 0.8328, 0.9974], ["Ga", 0.5031, 0.0015, 0.0071], ["Ga", 0.6567, 0.3182, 0.0014], ["Ga", 0.8436, 0.674, 0.999], ["Ga", 0.8355, 0.164, 1.0], ["N", 0.1646, 0.6683, 0.0127], ["N", 0.3404, 0.008, 0.0155], ["N", 0.1665, 0.169, 0.0139], ["N", 0.338, 0.501, 0.0125], ["N", 0.5041, 0.833, 0.0127], ["N", 0.5019, 0.3355, 0.0154], ["N", 0.6739, 0.6702, 0.0129], ["N", 0.8364, 0.9981, 0.0132], ["N", 0.6722, 0.1635, 0.0159], ["N", 0.8273, 0.4958, 0.0124], ["N", 0.0087, 0.839, 0.0134], ["N", 0.0026, 0.3332, 0.0129], ["Ga", 0.1657, 0.6667, 0.0543], ["Ga", 0.3326, 0.0009, 0.0565], ["Ga", 0.1656, 0.167, 0.055], ["Ga", 0.3339, 0.4991, 0.0542], ["Ga", 0.5011, 0.8315, 0.0552], ["Ga", 0.5002, 0.3343, 0.0557], ["Ga", 0.6678, 0.6671, 0.0543], ["Ga", 0.8338, 0.9993, 0.0545], ["Ga", 0.6689, 0.1678, 0.0567], ["Ga", 0.8325, 0.5, 0.0543], ["Ga", 0.0009, 0.8343, 0.0547], ["Ga", 0.0009, 0.3336, 0.0545], ["N", 0.0, 0.5, 0.0688], ["N", 0.1667, 0.8333, 0.0688], ["N", 0.0, 0.0, 0.0688], ["N", 0.1667, 0.3333, 0.0688], ["N", 0.3333, 0.6667, 0.0688], ["N", 0.3333, 0.1667, 0.0688], ["N", 0.5, 0.5, 0.0688], ["N", 0.6667, 0.8333, 0.0688], ["N", 0.5, 0.0, 0.0688], ["N", 0.6667, 0.3333, 0.0688], ["N", 0.8333, 0.6667, 0.0688], ["N", 0.8333, 0.1667, 0.0688], ["Ga", 0.0, 0.5, 0.1104], ["Ga", 0.1667, 0.8333, 0.1104], ["Ga", 0.0, 0.0, 0.1104], ["Ga", 0.1667, 0.3333, 0.1104], ["Ga", 0.3333, 0.6667, 0.1104], ["Ga", 0.3333, 0.1667, 0.1104], ["Ga", 0.5, 0.5, 0.1104], ["Ga", 0.6667, 0.8333, 0.1104], ["Ga", 0.5, 0.0, 0.1104], ["Ga", 0.6667, 0.3333, 0.1104], ["Ga", 0.8333, 0.6667, 0.1104], ["Ga", 0.8333, 0.1667, 0.1104], ["N", 0.1667, 0.6667, 0.124], ["N", 0.3333, 1.0, 0.124], ["N", 0.1667, 0.1667, 0.124], ["N", 0.3333, 0.5, 0.124], ["N", 0.5, 0.8333, 0.124], ["N", 0.5, 0.3333, 0.124], ["N", 0.6667, 0.6667, 0.124], ["N", 0.8333, 1.0, 0.124], ["N", 0.6667, 0.1667, 0.124], ["N", 0.8333, 0.5, 0.124], ["N", 0.0, 0.8333, 0.124], ["N", 1.0, 0.3333, 0.124], ["Ga", 0.1667, 0.6667, 0.1656], ["Ga", 0.3333, 1.0, 0.1656], ["Ga", 0.1667, 0.1667, 0.1656], ["Ga", 0.3333, 0.5, 0.1656], ["Ga", 0.5, 0.8333, 0.1656], ["Ga", 0.5, 0.3333, 0.1656], ["Ga", 0.6667, 0.6667, 0.1656], ["Ga", 0.8333, 1.0, 0.1656], ["Ga", 0.6667, 0.1667, 0.1656], ["Ga", 0.8333, 0.5, 0.1656], ["Ga", 0.0, 0.8333, 0.1656], ["Ga", 1.0, 0.3333, 0.1656], ["N", 0.0, 0.5, 0.1792], ["N", 0.1667, 0.8333, 0.1792], ["N", 0.0, 0.0, 0.1792], ["N", 0.1667, 0.3333, 0.1792], ["N", 0.3333, 0.6667, 0.1792], ["N", 0.3333, 0.1667, 0.1792], ["N", 0.5, 0.5, 0.1792], ["N", 0.6667, 0.8333, 0.1792], ["N", 0.5, 0.0, 0.1792], ["N", 0.6667, 0.3333, 0.1792], ["N", 0.8333, 0.6667, 0.1792], ["N", 0.8333, 0.1667, 0.1792], ["Ga", 0.0, 0.5, 0.2207], ["Ga", 0.1667, 0.8333, 0.2207], ["Ga", 0.0, 0.0, 0.2207], ["Ga", 0.1667, 0.3333, 0.2207], ["Ga", 0.3333, 0.6667, 0.2207], ["Ga", 0.3333, 0.1667, 0.2207], ["Ga", 0.5, 0.5, 0.2207], ["Ga", 0.6667, 0.8333, 0.2207], ["Ga", 0.5, 0.0, 0.2207], ["Ga", 0.6667, 0.3333, 0.2207], ["Ga", 0.8333, 0.6667, 0.2207], ["Ga", 0.8333, 0.1667, 0.2207], ["N", 0.1667, 0.6667, 0.2343], ["N", 0.3333, 1.0, 0.2343], ["N", 0.1667, 0.1667, 0.2343], ["N", 0.3333, 0.5, 0.2343], ["N", 0.5, 0.8333, 0.2343], ["N", 0.5, 0.3333, 0.2343], ["N", 0.6667, 0.6667, 0.2343], ["N", 0.8333, 1.0, 0.2343], ["N", 0.6667, 0.1667, 0.2343], ["N", 0.8333, 0.5, 0.2343], ["N", 0.0, 0.8333, 0.2343], ["N", 1.0, 0.3333, 0.2343], ["H", 0.3333, 1.0, 0.256], ["H", 0.1667, 0.1667, 0.256], ["H", 0.3333, 0.5, 0.256], ["H", 0.5, 0.8333, 0.256], ["H", 0.6667, 0.6667, 0.256], ["H", 0.6667, 0.1667, 0.256], ["H", 0.8333, 0.5, 0.256], ["H", 0.0, 0.8333, 0.256], ["H", 1.0, 0.3333, 0.256], ["O", 0.2054, 0.8518, 0.7837], ["La", 0.9738, 0.3107, 0.9258], ["La", 0.5621, 0.9597, 0.7294], ["O", 0.5867, 0.9844, 0.8602], ["La", 0.1407, 0.6885, 0.9369], ["O", 0.3525, 0.3222, 0.811], ["O", 0.0562, 0.0784, 0.834], ["Ga", 0.9916, 0.8884, 0.8404], ["O", 0.724, 0.7581, 0.6835], ["O", 0.7003, 0.0424, 0.6885], ["La", 0.3894, 0.5505, 0.9331], ["O", 0.3237, 0.6, 0.8048], ["O", 0.8134, 0.3879, 0.783], ["O", 0.1643, 0.6499, 0.6912], ["La", 0.5285, 0.2657, 0.7847], ["O", 0.6454, 0.5174, 0.7733], ["O", 0.8128, 0.6652, 0.6331], ["O", 0.9671, 0.9673, 0.6364], ["O", 0.2393, 0.8903, 0.9625], ["Ga", 0.66, 0.0137, 0.6511], ["Ga", 0.1764, 0.6672, 0.6514], ["O", 0.7519, 0.4326, 0.6778], ["O", 0.4722, 0.1132, 0.8224], ["O", 0.775, 0.2697, 0.8427], ["La", 0.1214, 0.1898, 0.7906], ["O", 0.4926, 0.477, 0.7125], ["Ga", 0.4081, 0.5028, 0.8201], ["O", 0.6885, 0.8365, 0.9581], ["O", 0.1794, 0.5295, 0.9089], ["La", 0.1751, 0.9956, 0.6657], ["O", 0.8247, 0.3832, 0.9077], ["La", 0.6155, 0.6595, 0.8691], ["O", 0.5853, 0.6682, 0.8147], ["O", 0.0597, 0.0869, 0.6962], ["La", 0.9891, 0.2353, 0.6723], ["O", 0.9732, 0.4811, 0.9604], ["Ga", 0.1803, 0.8028, 0.873], ["O", 0.7173, 0.5981, 0.903], ["O", 0.2973, 0.1513, 0.7632], ["La", 0.8893, 0.8405, 0.923], ["O", 0.186, 0.8242, 0.6352], ["O", 0.4992, 0.2001, 0.8811], ["O", 0.0315, 0.6005, 0.8365], ["La", 0.2864, 0.2647, 0.7187], ["O", 0.5044, 0.7318, 0.8988], ["Ga", 0.861, 0.2892, 0.8069], ["O", 0.996, 0.5337, 0.6376], ["La", 0.5018, 0.6115, 0.7492], ["O", 0.3097, 0.8846, 0.9029], ["La", 0.9964, 0.6354, 0.7885], ["La", 0.1717, 0.5051, 0.8586], ["Ga", 0.144, 0.5001, 0.7157], ["O", 0.2239, 0.4212, 0.6946], ["O", 0.5481, 0.8983, 0.7792], ["O", 0.2511, 0.3959, 0.758], ["La", 0.8398, 0.5037, 0.8687], ["O", 0.0588, 0.3808, 0.8049], ["O", 0.1706, 0.3264, 0.958], ["Ga", 0.177, 0.1675, 0.9454], ["O", 0.883, 0.7558, 0.8109], ["O", 0.1357, 0.3147, 0.6362], ["La", 0.3861, 0.8688, 0.8132], ["O", 0.5326, 0.5009, 0.9605], ["O", 0.5194, 0.037, 0.6361], ["O", 0.6571, 0.4837, 0.8393], ["O", 0.2256, 0.1587, 0.9083], ["O", 0.5952, 0.1872, 0.7436], ["Ga", 0.7126, 0.9939, 0.9395], ["Ga", 0.1883, 0.4947, 0.7784], ["O", 0.1817, 0.9118, 0.7213], ["La", 0.5311, 0.2846, 0.6556], ["O", 0.3226, 0.655, 0.6371], ["O", 0.4453, 0.7216, 0.7156], ["O", 0.3245, 0.665, 0.9613], ["La", 0.4615, 0.6052, 0.6743], ["O", 0.0091, 0.9707, 0.7649], ["Ga", 0.8789, 0.5858, 0.6593], ["O", 0.984, 0.7464, 0.6806], ["Ga", 0.588, 0.1532, 0.854], ["O", 0.3727, 0.4702, 0.8588], ["Ga", 0.7037, 0.5932, 0.8083], ["O", 0.312, 0.7584, 0.8583], ["O", 0.3297, 0.1859, 0.9637], ["Ga", 0.0772, 0.7251, 0.7127], ["O", 0.817, 0.1616, 0.6345], ["La", 0.8942, 0.8642, 0.7184], ["O", 0.8804, 0.6926, 0.9601], ["O", 0.1456, 0.5831, 0.7508], ["Ga", 0.4683, 0.8735, 0.8908], ["Ga", 0.1765, 0.9632, 0.759], ["O", 0.6577, 0.8481, 0.6347], ["O", 0.8164, 0.151, 0.9616], ["La", 0.8561, 0.0852, 0.8619], ["La", 0.4235, 0.0935, 0.9316], ["O", 0.0204, 0.7178, 0.895], ["O", 0.6075, 0.2537, 0.9646], ["O", 0.0208, 0.2876, 0.876], ["O", 0.5641, 0.9922, 0.9229], ["La", 0.3025, 0.1949, 0.8615], ["O", 0.8438, 0.0303, 0.9109], ["O", 0.5061, 0.4765, 0.6372], ["O", 0.3812, 0.1705, 0.6883], ["O", 0.8502, 0.1184, 0.8032], ["La", 0.7792, 0.395, 0.7277], ["La", 0.7319, 0.4664, 0.9419], ["O", 0.7111, 0.8455, 0.7441], ["O", 0.9299, 0.6503, 0.7376], ["O", 0.8506, 0.8542, 0.8655], ["O", 0.0193, 0.0124, 0.9593], ["La", 0.7546, 0.897, 0.7901], ["Ga", 0.8014, 0.8165, 0.6493], ["O", 0.1694, 0.9282, 0.8495], ["O", 0.3191, 0.15, 0.6322], ["O", 0.9571, 0.3651, 0.7118]]}, "definitions": "The barrier for holes is the channel's valence edge less the insulator's, and that for electrons is the insulator's conduction edge less the channel's. By our own rule, the glass's valence edge passes over one filled level for every 20 anions, which in oxides usually puts it 0.2 to 0.7 eV under the highest, and with nitrogen can put it further. Its conduction edge passes over up to as many empty levels that are spread over fewer than ten atoms.", "run_times": ["r²SCAN and HSE06 on the channel's crystal (4 atoms): 11 s on 16 vCPUs (Intel Xeon).", "melt, quench and vibrations of the glass with PET-MAD, 6 runs (100 atoms): 925 to 2,149 s each on 4 vCPUs (AMD EPYC, Intel Xeon).", "r²SCAN relaxation of the glass in the DFT code, 6 runs (100 atoms): 144 to 600 s each on 16 vCPUs (AMD EPYC).", "levels of the glass in the DFT code, once with HSE06 and twice with dielectric-dependent PBE0, 6 runs (100 atoms): 343 to 1,923 s each on 16 vCPUs (AMD EPYC, Intel Xeon).", "melt and quench of the insulator on the channel with PET-MAD, 10 runs (282 atoms): 697 to 1,788 s each on 16 vCPUs (AMD EPYC, Intel Xeon).", "r²SCAN relaxation of the stack in the DFT code, 10 runs (372 atoms): 405 to 843 s each on 16 vCPUs (AMD EPYC, Intel Xeon)."]}